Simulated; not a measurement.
{"formula": "Na3As", "space_group": "P6_3/mmc", "property": "band gap under pressure", "method": {"name": "r²SCAN, from cells of slightly less and more volume with the shape and atoms relaxed, at 0 K", "program": "dft", "known_error": "In our tests of r²SCAN on nine mostly stiff crystals without moments, the gap's dE/d ln V was on average 1.0 eV from the measured one and its dE/dP 7 meV per GPa, though a soft crystal's error per GPa can be many times that."}, "values": {"gap_slope_with_pressure_meV_per_GPa": 109, "gap_slope_with_log_volume_eV": -2.71, "least_direct_gap_slope_with_log_volume_eV": -2.71, "hydrostatic_bulk_modulus_GPa": 24.8}, "measured": ["Measured: bulk modulus 24.5 GPa (α)."], "structure": {"cell": {"a": 5.04, "c": 8.976}, "sites": [["Na", "2b", 0, 0, 0.25], ["Na", "4f", "1/3", "2/3", 0.5808], ["As", "2c", "1/3", "2/3", 0.25]], "relaxed_in": "r²SCAN", "starting_structure": "a calculated one from the Materials Project"}, "ground_state": {"method": "r²SCAN", "program": "dft", "energy_above_hull_meV_per_atom": 0, "band_gap_eV": 0.68, "magnetic_order": "none"}, "notes_on_the_results": {"notes": ["With 2% less and more volume (steps of 0.02 in ln V), and the shape and atoms relaxed, the pressure changes by +0.52 and −0.48 GPa, which is a bulk modulus of 24.8 GPa. Each 1% of volume changes a by 0.32% and c by 0.36%.", "The r²SCAN gap changes by +55 meV when squeezed and by −53 meV when stretched, so dE/d ln V is −2.71 eV and dE/dP is 109.1 meV per GPa.", "The gap stays direct, so the least direct gap has nearly the same slope.", "The remaining notes are on the crystal's structure and ground state.", "At its size, the gap in r²SCAN is typically 20 to 40% too narrow, by our tests, and can be under half the real one."]}, "run_times": {"this_property": ["r²SCAN relaxation in a fixed cell, 5 runs (8 atoms, 320 k-points): from 13 s (1 step) to 19 s (3 steps) on 4 vCPUs (AMD EPYC), summing to 74 s.", "r²SCAN single point with band energies, 3 runs (8 atoms, 144 k-points, bands at 21 k-points): 8 to 13 s each on 4 vCPUs (AMD EPYC), summing to 30 s.", "Together these used 6.9 vCPU-minutes."]}}